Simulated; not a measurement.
{"formula": "La2HfSe5", "space_group": "Pnma", "property": "refractive index and optical absorption", "method": {"name": "r²SCAN by independent particles, moved to HSE06's gap, without excitons, local fields, phonons or spin–orbit coupling", "program": "dft", "known_error": "In our tests on 54 crystals with direct gaps over 1.2 eV, it missed the refractive index measured below the gap by 3% on average, while Abbe numbers were about a quarter too high, and absorption near the edge was often only half the measured."}, "notes": ["r²SCAN misplaces the f levels of La, so the transitions from or to them are unreliable.", "The onsets share the error of HSE06's gap. In our tests on 150 semiconductors to which it gave 1 to 4 eV, HSE06 missed the measured gap by 0.3 eV on average, and was up to about 1 eV too narrow in ionic ones.", "The remaining notes are on the crystal's structure and ground state.", "The gap in r²SCAN is typically 20 to 30% too narrow, by our tests."], "caution": "Some of these results are doubtful; see the notes after them.", "values": {"refractive_index_at_long_wavelengths": 2.98, "electronic_permittivity": 8.91, "refractive_index_at_589_nm": 3.44, "refractive_index_at_589_nm_by_polarisation": {"along a": 3.34, "along b": 3.62, "along c": 3.37}, "birefringence_at_long_wavelengths": 0.105, "birefringence_at_589_nm": 0.279, "abbe_number": null, "onset_of_direct_absorption_at_1_per_μm_eV": 1.99, "onset_above_band_gap_eV": 0.57, "onset_of_direct_absorption_at_10_per_μm_eV": 2.65, "direct_absorption_at_589_nm_per_μm": 1.8, "efficiency_of_an_ideal_solar_cell_0.5_μm_thick_by_direct_absorption_percent": 16.7}, "structure": {"cell": {"a": 12.05, "b": 8.554, "c": 7.77}, "sites": [["La", "8d", 0.1723, -0.0001, 0.0561], ["Hf", "4c", 0.0086, 0.25, 0.5728], ["Se", "4c", 0.0057, 0.25, 0.9414], ["Se", "4c", 0.1898, 0.25, 0.3593], ["Se", "4c", 0.2929, 0.25, 0.8399], ["Se", "8d", 0.0741, 0.5351, 0.6756]], "relaxed_in": "r²SCAN", "starting_structure": "a calculated one from the Materials Project"}, "ground_state": {"method": "r²SCAN", "program": "dft", "energy_above_hull_meV_per_atom": 0, "magnetic_order": "none"}, "notes_on_the_results": {"notes": ["Every transition is moved up by 0.32 eV, which makes the least direct gap 1.42 eV, as in HSE06. That is also its band gap.", "The transition across r²SCAN's least direct gap, at Γ, is weak: its Kane energy 2|p|²/m is 0.04 eV, as a mean over polarisations (0.00 along a, 0.00 along b and 0.11 along c). The first transition at that point whose mean Kane energy is 1 eV or more lies 1.29 eV higher.", "Direct absorption that is under 1 per μm, but can still matter in a thick piece, begins at the least direct gap of 1.42 eV.", "Some polarisation reaches 1 per μm at 1.94 eV, and at 2.26 eV all of them do, a spread of 0.32 eV. By axis, it is first reached at 2.26 eV along a, 1.98 eV along b and 1.94 eV along c.", "Up to 8 eV, the mean ε₂, smoothed, has a peak of 13 at 5.1 eV.", "Light of 589 nm lies above the direct gap, so the index there is the real part of a complex one, which we haven't tested and which can change fast with the wavelength. The mean index rises by 0.3139 from 656 to 486 nm, for an Abbe number of 7.8, which doesn't count, since the crystal absorbs at or near those wavelengths.", "Sunlight (AM1.5G) offers 31.9 mA/cm² above the band gap of 1.42 eV, of which a film 500 nm thick on a mirror, with no reflection at its front, absorbs 16.3. With only the radiative loss of a perfect absorber with that gap, a film's efficiency would be 16.7%.", "Spin–orbit coupling, which is left out, narrows the least direct gap by 0.11 eV, and may move the onsets by as much."]}, "run_times": {"this_property": ["HSE06 single point with band energies (32 atoms, 12 k-points, bands at 2 k-points): 62 s on 32 vCPUs (AMD EPYC).", "r²SCAN single point with independent-particle optics (32 atoms, 24 k-points, 261 empty bands): 26 min on 16 vCPUs (AMD EPYC).", "r²SCAN single point with independent-particle optics (32 atoms, 24 k-points, 1 k-point for the optics, 164 empty bands): 2.8 min on 4 vCPUs (AMD EPYC).", "Together these used 7.8 vCPU-hours."]}}